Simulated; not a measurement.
{"formula": "Sr2GaGeN", "space_group": "P2_1/m", "property": "point defect", "of": {"defect": "Gd on Sr's site", "site": ["Sr", "2e", 0.2016, 0.25, 0.9661]}, "method": {"name": "r²SCAN supercell at one k-point, searched from several starting structures in PBEsol, relaxed in VASP, given its energies by single points in our DFT code, corrected for its size, and set against HSE06's band edges, with the 4f electrons of Gd held in the core, as many as Gd³⁺ has, but only in VASP", "program": "VASP 6.6.1 for the supercells' structures, with our DFT code for their energies, our DFT code for the band edges and the permittivity, and pydefect 0.10.1 for the correction", "known_error": "This sort of defect wasn't checked systematically, but donors' levels deeper than 0.1 eV were 0.4 eV from measured ones on average, and anion vacancies' 0.6 eV; any level at which the 4f shell of Gd gains or loses an electron is missing, and so is any charge that needs one; formation energies were 0.5 eV off for Schottky and Frenkel pairs, nearly all in halides, and a like calculation of neutral oxygen vacancies was 0.8 eV off. All those tests but the oxygen vacancies' had VASP's energies for the supercells, and not our DFT code's. The cells weren't relaxed again in our DFT code, which would usually change the energies only slightly."}, "notes": ["Charges from +1 to −1 were calculated, in a supercell of 50 atoms whose images lie 10.1 Å apart. There, at one mean-value k-point, away from Γ, VASP relaxed eleven defect structures with PBEsol, and then, with r²SCAN, the best at each charge that the defect held. A relaxation stops, often at its first step in the second functional, once it is predicted to gain under 4 meV more in the first or 8 meV in the second, and that gain is counted. One that runs out of steps may have up to 50 meV left. The size correction (after Kumagai and Oba) uses a static permittivity of 15 to 29 by axis. Of two sites it is on the one that is lowest at a charge of +1, by 0.52 eV in PBEsol. Its other charges were started only there, and on another site its levels may differ.", "N₂ is taken as no richer than at 1000 K and 1 bar, and all else is at 0 K.", "Only the nearest neighbours are listed, so longer bonds may be left out."], "caution": "The crystal's structure or ground state is in some doubt; see the notes after the results.", "structure": {"cell": {"a": 6.915, "b": 4.065, "c": 8.772, "beta": 108.63}, "sites": [["Sr", "2e", 0.1871, 0.25, 0.3776], ["Sr", "2e", 0.2016, 0.25, 0.9661], ["Ga", "2e", 0.5351, 0.25, 0.7533], ["Ge", "2e", 0.6747, 0.25, 0.2987], ["N", "2e", 0.8224, 0.25, 0.8293]], "relaxed_in": "r²SCAN", "starting_structure": "a calculated one from the Materials Project"}, "values": {"host_band_gap_eV": 0.5, "stable_charges": [1, 0], "further_charges_may_be_stable": true, "transition_levels": [{"charges": "+1/0", "above_valence_band_eV": 0.47, "below_conduction_band_eV": 0.02, "kind": "shallow donor"}], "formation_energy_with_fermi_level_at_valence_band_top_eV": {"+1": 0.4, "0": 0.87}, "formation_energy_with_fermi_level_in_mid_gap_eV": 0.65, "growth_for_these_energies": {"favours_the_defect": "most", "chemical_potentials_from_elements_at_0_K_eV": {"Gd": -2.48, "Sr": -1.06}, "in_equilibrium_with": ["solid GdN from the Materials Project", "solid SrGaGe from the Materials Project"]}}, "ground_state": {"method": "r²SCAN", "program": "our DFT code", "energy_above_hull_meV_per_atom": 0, "magnetic_order": "none"}, "notes_on_the_results": {"notes": ["Aligned by the mean electrostatic potential, HSE06's valence-band top lies 0.20 eV below r²SCAN's, and its conduction-band bottom 0.10 eV above r²SCAN's, whose gap is 0.20 eV with the supercell's settings. Unless it is said below, a deep level stays put while those edges move, so its depth changes by that edge's shift.", "The formation energies and levels are from single points in our DFT code with r²SCAN, at the same k-point, on the structures that VASP relaxed: the perfect cell's and the defect's at a charge of +1. The elements' energies are our DFT code's too, as the chemical potentials are. The structures, the spins, the orbitals that decide which states count and the band masses are VASP's. So are r²SCAN's own gap and band edges above. In our DFT code, Gd's seven 4f electrons are in the valence, with their spins parallel to any others.", "The level (+1/0) is shallow: no deeper state of its electron was found by a search that began in PBEsol, and a hydrogen-like model with a calculated band mass of 0.74 free-electron masses binds it by roughly 0.024 eV.", "At a charge of +1, it has 3 N at 2.27 to 2.39 Å and 2 Ge at 3.45 Å, where Sr had 3 N at 2.51 to 2.75 Å and 2 Ge at 3.39 Å.", "In VASP the 4f electrons of Gd are held in the core, so any band edge, level or trapping that they would bring is left out. At a charge of −1 the extra electrons spread widely from each of the search's usual starting structures that settled in PBEsol, whose conduction band lies too low. So four distorted starting structures were relaxed again at a k-point where that band lies 0.33 eV higher. None gave a settled structure with those electrons localised in the gap. A DX centre isn't ruled out.", "The remaining notes are on the crystal's structure and ground state.", "In r²SCAN, a gap as narrow as this crystal's is often half the real one, or less."]}, "run_times": {"this_property": ["Our DFT code, r²SCAN single point, 3 runs: from 8 s (10 atoms, 36 k-points) to 62 s (50 atoms, 1 k-point, spin-polarised, charged cell) on 4 vCPUs, summing to 91 s.", "Our DFT code, HSE06 single point with band energies (10 atoms, 72 k-points, bands at 3 k-points): 1.8 min on 16 vCPUs (AMD EPYC).", "Our DFT code, r²SCAN single point with band energies (10 atoms, 96 k-points, bands at 4 k-points): 13 s on 4 vCPUs (AMD EPYC).", "Our DFT code, r²SCAN DFPT Γ-point phonons, permittivity and Born charges with their ground state (10 atoms, 96 k-points, 672-point k-mesh for the density and further k-points of its own for the field's response): 3.1 min on 16 vCPUs (AMD EPYC).", "pydefect, finite-size charge corrections, 10 runs: 2 to 4 s each on 4 vCPUs, summing to 27 s.", "Its runs, timed or not, include those on the perfect crystal, and any on an element, but not those behind its hull of competing phases."]}}